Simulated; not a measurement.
{"formula": "Na2Cd3O4", "space_group": "C2/m", "property": "spin–orbit splittings at the band edges", "method": {"name": "r²SCAN with spin–orbit coupling", "program": "dft", "known_error": "In our tests on 11 semiconductors with no atom heavier than tellurium, r²SCAN's split-off energies were typically 5% under the measured ones (in Carrier and Wei, arXiv:cond-mat/0403409), while its gaps are usually too narrow, and its spin splittings have had only one test against measurement (Sakano et al., arXiv:1205.3005)."}, "notes": ["The bands, and so the gap, were made self-consistent with spin–orbit coupling, with no atom moved.", "The crystal has an inversion, which with time reversal keeps every level twofold, so no band's spins are split.", "Coordinates of k are in the reciprocal axes of the conventional cell.", "The remaining notes are on the crystal's structure and ground state.", "The gap of an oxide of Zn, Cd, In or tetravalent Sn in r²SCAN is often half the real one."], "values": {"r²SCAN_gap_without_the_coupling_eV": 0.39, "r²SCAN_gap_with_the_coupling_eV": 0.39, "valence_top_at": "zone-boundary point k = (1, 0, 0)", "conduction_bottom_at": "Γ", "valence_spin_splitting_meV": 0, "valence_spin_splitting_coefficient_α_eV_Å": 0, "conduction_spin_splitting_meV": 0, "conduction_spin_splitting_coefficient_α_eV_Å": 0}, "structure": {"cell": {"a": 11.142, "b": 3.317, "c": 8.317, "beta": 122.06}, "sites": [["Na", "4i", 0.3741, 0, 0.6176], ["Cd", "2a", 0, 0, 0], ["Cd", "4i", 0.2008, 0, 0.8116], ["O", "4i", 0.2228, 0, 0.2934], ["O", "4i", 0.4086, 0, 0.1136]], "relaxed_in": "r²SCAN", "starting_structure": "a calculated one from the Alexandria database"}, "ground_state": {"method": "r²SCAN", "program": "dft", "energy_above_hull_meV_per_atom": 22, "magnetic_order": "none"}, "notes_on_the_results": {"notes": ["Without the coupling, neither edge is a threefold level that lies clear of the other bands, so no split-off energy is given."]}, "run_times": {"this_property": ["r²SCAN+SOC single point with band energies (9 atoms, 108 k-points, with a search for the band edges over many further k-points): 12 s on 16 vCPUs (Intel Xeon)."]}}